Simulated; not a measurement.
{"formula": "InTeSe", "space_group": "P2_1/c", "property": "spin–orbit splittings at the band edges", "method": {"name": "r²SCAN with spin–orbit coupling", "program": "dft", "known_error": "In our tests on 11 semiconductors with no atom heavier than tellurium, r²SCAN's split-off energies were typically 5% under the measured ones (in Carrier and Wei, arXiv:cond-mat/0403409), while its gaps are usually too narrow, and its spin splittings have had only one test against measurement (Sakano et al., arXiv:1205.3005)."}, "notes": ["The bands, and so the gap, were made self-consistent with spin–orbit coupling, with no atom moved.", "The crystal has an inversion, which with time reversal keeps every level twofold, so no band's spins are split.", "Coordinates of k are in the reciprocal axes of the conventional cell.", "The remaining notes are on the crystal's structure and ground state.", "Without spin–orbit coupling, a narrow gap in r²SCAN+rVV10 of a compound of Sb, Te, Hg or Tl can be too wide as well as too narrow."], "values": {"r²SCAN_gap_without_the_coupling_eV": 1.05, "r²SCAN_gap_with_the_coupling_eV": 1.04, "valence_top_at": "near k = (0.49, 0.49, −0.02)", "conduction_bottom_at": "near k = (0, 0, 0.42)", "valence_spin_splitting_meV": 0, "valence_spin_splitting_coefficient_α_eV_Å": 0, "conduction_spin_splitting_meV": 0, "conduction_spin_splitting_coefficient_α_eV_Å": 0}, "structure": {"cell": {"a": 8.142, "b": 6.38, "c": 7.414, "beta": 107.22}, "sites": [["In", "4e", 0.1875, 0.159, 0.3659], ["Te", "4e", 0.357, 0.0284, 0.7305], ["Se", "4e", 0.0991, 0.6417, 0.6013]], "relaxed_in": "r²SCAN+rVV10", "starting_structure": "a calculated one from the Alexandria database"}, "ground_state": {"method": "r²SCAN+rVV10", "program": "dft", "energy_above_hull_meV_per_atom": 105, "magnetic_order": "none"}, "notes_on_the_results": {"notes": ["Without the coupling, neither edge is a threefold level that lies clear of the other bands, so no split-off energy is given."]}, "run_times": {"this_property": ["r²SCAN single point (12 atoms, 24 k-points): 12 s on 4 vCPUs (Intel Xeon Platinum 8488C).", "r²SCAN single point (12 atoms, 120 k-points): 3 s on one H100 GPU.", "r²SCAN single point with band energies, 3 runs (12 atoms, 24 k-points): from 17 s (bands at 61 k-points) to 37 s (bands at 85 k-points) on 4 vCPUs (AMD EPYC), summing to 72 s.", "r²SCAN single point with band energies (12 atoms, 24 k-points, bands at 17 k-points): 3 s on one H100 GPU.", "r²SCAN+SOC single point with band energies (12 atoms, 24 k-points, with a search for the band edges over many further k-points): 24 s on 16 vCPUs (AMD EPYC).", "Together these used 12 vCPU-minutes and 6 s of an H100."]}}